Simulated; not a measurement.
{"formula": "TlLuTe2", "space_group": "R-3m", "property": "phonon spectrum", "method": {"name": "harmonic phonons by finite displacements in r²SCAN+rVV10", "program": "The DFT code for the forces and phonopy 4.13 for the interpolation, with our own scripts for the force constants and sums", "known_error": "In our tests of r²SCAN on insulators without moments, the highest optical frequency at Γ, without any longitudinal shift, was typically 1.3% from the measured one (91 crystals) and the entropy at 298 K 1.2% (62), with nine in ten within about 6 and 4%, but one soft polar mode was 30% too low."}, "notes": ["The force constants are from frozen waves at 4 distinct wavevectors, on a superlattice that is at least 8 Å across.", "The LO–TO splitting is from Born charges and ε∞ found by perturbation theory with r²SCAN.", "The optical frequencies at Γ are without the shift of the longitudinal modes.", "On a superlattice under 10 Å across the displacements may be off by 5% or more, since it has few of the long waves on which they rest.", "The sums over the modes are given whether or not the crystal survives to each temperature, and leave out anharmonicity and thermal expansion.", "An instability between the calculated wavevectors could be missed, as could a weak one to a uniform strain.", "The Debye temperature is that of a Debye spectrum with the same mean frequency, and can lie far from the usual one, which rests on the sound waves.", "The dispersion's lines are in the reciprocal axes of the conventional cell, and run from Γ up to the wave that doubles the primitive cell. A point with * is interpolated, which is least sure for the lowest branches, and can make a real mode imaginary. At ζ = 0 the longitudinal modes have their shift for that direction. On a superlattice under 10 Å across, a low mode with * can be off by half or more, as one was in our test of HfVGe.", "Wavevectors q are in the reciprocal axes of the conventional cell.", "The vibrations are calculated without spin–orbit coupling, which can shift them with such heavy atoms.", "The remaining notes are on the crystal's structure and ground state.", "Without spin–orbit coupling, a narrow gap in r²SCAN+rVV10 of a compound of Sb, Te, Hg or Tl can be too wide as well as too narrow.", "With spin–orbit coupling a gap in r²SCAN+rVV10 is usually too narrow, so it needn't be nearer the real one than the gap without."], "values": {"has_imaginary_modes": false, "highest_frequency_cm-1": 160, "optical_frequencies_at_gamma_cm-1": [43, 43, 63, 98, 98, 107, 107, 123, 141], "highest_longitudinal_frequency_at_gamma_cm-1": 160, "frequencies_at_zone_boundary_cm-1": {"q = (0, 1/2, 1)": [32, 32, 40, 59, 60, 88, 98, 104, 108, 119, 122, 128], "q = (0, 0, 3/2)": [33, 33, 34, 34, 48, 63, 95, 95, 109, 109, 128, 159], "q = (1/2, 0, 1/2)": [37, 40, 49, 56, 58, 81, 92, 94, 110, 121, 122, 139]}, "dispersion_cm-1": {"(ζ, 0, 0)": {"ζ = 0": [0, 0, 0, 43, 46, 63, 98, 98, 107, 123, 141, 149], "ζ = 3/8*": [36, 40, 43, 55, 57, 80, 93, 101, 111, 118, 120, 140], "ζ = 3/4*": [27, 32, 43, 49, 58, 71, 93, 110, 110, 119, 128, 134], "ζ = 9/8*": [28, 34, 39, 43, 46, 63, 94, 100, 110, 118, 128, 151], "ζ = 3/2": [32, 32, 40, 59, 60, 88, 98, 104, 108, 119, 122, 128]}, "(ζ, ζ, 0)": {"ζ = 0": [0, 0, 0, 43, 46, 63, 98, 98, 107, 123, 141, 149], "ζ = 1/6*": [31, 39, 41, 54, 59, 69, 96, 96, 116, 117, 128, 139], "ζ = 1/4*": [36, 39, 39, 55, 70, 80, 95, 96, 117, 119, 125, 128], "ζ = 1/3*": [38, 41, 41, 53, 79, 80, 98, 98, 108, 119, 125, 125], "ζ = 1/2": [32, 32, 40, 59, 60, 88, 98, 104, 108, 119, 122, 128]}, "(0, 0, ζ)": {"ζ = 0": [0, 0, 0, 43, 43, 86, 98, 98, 107, 107, 123, 160], "ζ = 3/8*": [10, 10, 14, 43, 43, 83, 98, 98, 108, 108, 124, 160], "ζ = 3/4*": [19, 19, 28, 41, 41, 77, 97, 97, 108, 108, 126, 160], "ζ = 9/8*": [27, 27, 38, 38, 41, 69, 96, 96, 109, 109, 127, 159], "ζ = 3/2": [33, 33, 34, 34, 48, 63, 95, 95, 109, 109, 128, 159]}}, "density_of_states": {"bin_width_cm-1": 10, "percent_of_modes": [0, 0, 2, 15, 11, 10, 6, 4, 4, 14, 4, 15, 10, 5, 1, 0]}, "mean_frequency_cm-1": 82, "mean_frequency_by_element_cm-1": {"Tl": 43, "Lu": 90, "Te": 98}, "debye_temperature_of_the_mean_frequency_K": 158, "widest_gap_cm-1": 0, "zero_point_energy_meV_per_atom": 15.3, "vibrational_free_energy_meV_per_atom": {"50 K": 13, "100 K": 3, "200 K": -32, "298 K": -79, "600 K": -269, "1000 K": -581}, "vibrational_entropy_J_per_K_mol_atoms": {"50 K": 11.8, "100 K": 25.2, "200 K": 41.3, "298 K": 51.0, "600 K": 68.3, "1000 K": 81.0}, "isochoric_heat_capacity_J_per_K_mol_atoms": {"50 K": 15.9, "100 K": 21.9, "200 K": 24.1, "298 K": 24.6, "600 K": 24.8, "1000 K": 24.9}, "isochoric_specific_heat_at_298_K_J_per_g_K": 0.155, "mean_on_site_force_constant_N_per_m": {"Tl": 25, "Lu": 96, "Te": 77}, "rms_displacement_along_one_axis_at_298_K_Å": {"Tl": 0.151, "Lu": 0.101, "Te": 0.101}, "rms_displacement_along_one_axis_at_0_K_Å": {"Tl": 0.045, "Lu": 0.036, "Te": 0.039}, "rms_displacement_by_axis_at_298_K_Å": {"Tl": {"c": 0.145, "perpendicular to c": 0.154}, "Lu": {"c": 0.111, "perpendicular to c": 0.095}, "Te": {"c": 0.105, "perpendicular to c": 0.099}}}, "structure": {"cell": {"a": 4.336, "c": 24.289}, "sites": [["Tl", "3a", 0, 0, 0], ["Lu", "3b", 0, 0, 0.5], ["Te", "6c", 0, 0, 0.2369]], "relaxed_in": "r²SCAN+rVV10", "starting_structure": "a calculated one from the Materials Project"}, "ground_state": {"method": "r²SCAN+rVV10", "program": "dft", "energy_above_hull_meV_per_atom": 0, "magnetic_order": "none"}, "notes_on_the_results": {"notes": ["The zone's boundary is listed only where a wave doubles the cell. The softest mode there has 79% of its kinetic energy on Tl and 12% on Te, and moves the atoms mostly perpendicular to c. Tl moves furthest.", "The spectrum has no gap wider than 6 cm⁻¹."]}, "run_times": {"this_property": ["r²SCAN+rVV10 single point, 7 runs (4 atoms, 400 k-points): 11 to 42 s each on 4 vCPUs (AMD EPYC), summing to 3.5 min.", "r²SCAN+rVV10 single point, 12 runs (8 atoms, 200 k-points): 17 to 30 s each on 16 vCPUs, summing to 4.3 min.", "r²SCAN DFPT permittivity and Born charges with their ground state (4 atoms, 108 k-points, 500-point k-mesh for the density and further k-points of its own for the field's response): 81 s on 4 vCPUs (Intel Xeon Platinum 8488C).", "phonopy, phonon spectrum and thermal properties from given force constants (4 atoms): 1 s on 4 vCPUs (Intel Xeon).", "phonopy, phonon density of states from given force constants (4 atoms): 1 s on 4 vCPUs (Intel Xeon).", "phonopy, phonon dispersion from given force constants (4 atoms): 1 s on 4 vCPUs (Intel Xeon).", "Together these used 89 vCPU-minutes."]}}